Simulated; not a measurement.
{"title": "Selective deposition: the packing of a layer of EtOH [ethanol] on bare W(110)", "series": [{"series": "Selective deposition: a layer of EtOH [ethanol] on each surface", "what_changes": "the surface"}, {"series": "Selective deposition: a layer of each inhibitor on bare W(110)", "what_changes": "the inhibitor"}], "layer": "a layer of C₂H₅O from EtOH, held by O–W bonds", "equation": "EtOH → C₂H₅O* + ½ H₂", "notation": "A star marks what is bound to the surface.", "method": {"slab": "The slab was cut from the bulk crystal, with 4 atomic layers. The lowest 2 are held at the bulk's places. Its pattern was then repeated in a wider cell. For this record DFT relaxed all but the 42 held atoms of the slab's 84 (W₈₄), in a periodic cell of 12.94 by 12.94 Å at 118° (1.48 nm²) that is 25 Å high.", "dft": "Plane-wave PAW DFT, with a cutoff of 540 eV (around which the plane waves fade out), a 2×2 mesh of k-points shifted from Γ by 0.5 and 0.5 of a step, Gaussian smearing of 0.2 eV and a dipole correction. Each gas is one molecule in a box, at the same cutoff. Structures were converged on r²SCAN+rVV10's own forces, nearly always to 0.04 eV/Å, and to 0.1 unless a doubt says otherwise, by our optimiser, in which a learned potential only chooses the next point. Each energy is then a single point with a search for lower electronic states, magnetic ones included. The values in optB88-vdW, rev-vdW-DF2 and RPBE are such single points on r²SCAN+rVV10's structures, and not those methods' own minima or saddles. RPBE has no dispersion term, so can put a state that dispersion binds, as it does a large adsorbed molecule, far too high.", "form": "Its form is the product of a first reaction on the clean face: scission of its O–H bond. Our rule on r²SCAN+rVV10's rates picked it as the likeliest to last, of the forms that were calculated. The hydrogen that it leaves on the face is taken to go as H₂, with no barrier calculated. The fragment may well go on to lose more, which this layer leaves out.", "search": "Molecules were added one at a time, from 1077 starts in all, which the potential PET-MAD (PET-MAD-S 1.6, learned from r²SCAN without spin), with D3(BJ) added, relaxed and ranked. The molecules could change their sites, and evenly spaced starts were tried too. The best were also annealed from 450 K with a second learned potential. At each listed coverage DFT took a few steps from the best few of each search, and relaxed the lowest. A lower packing may exist.", "lower_forms": "In r²SCAN+rVV10, the search for a precursor's reactions on this layer found the cell with 9 molecules 0.19 eV lower, the cell with 10 molecules 0.07 eV lower and the layer with a hole 0.39 eV lower. In r²SCAN+rVV10, a start from the packing of an inhibitor with other tails found the cell with 2 molecules 0.16 eV lower, the cell with 4 molecules 0.30 eV lower and the cell with 5 molecules 0.15 eV lower. DFT relaxed each such form, in which molecules or protons have moved, and perhaps some of the face's own atoms and bonds. The energies below are the lowest forms', but the structures, their other properties and the run times are the first search's. RPBE wasn't run on all those forms, so some energies lack it."}, "known_errors": ["This method's transition states missed our check against measurements: r²SCAN+rVV10 put 18 of 19, mostly of small molecules on silicon and metals, lower against the gas than experiments do, and was off by 0.38 eV on average (76% of their mean size, or 3.7 decades in a rate at 250 °C), and rev-vdW-DF2 by 0.30 eV (59%). A second check judged r²SCAN+rVV10's mean errors by pass marks that we fixed beforehand. Its measurements are mostly of small molecules, and its desorptions mostly of weakly bound ones, near 200 K. The 55 free-energy barriers to desorption from metals were 22% off, mostly too high, which passes, but is no better than guessing one value for all (rev-vdW-DF2 was 30% off, mostly too low, and misses). Without Au and Ag r²SCAN+rVV10's error is 32%, which would miss. The 31 on bare oxides and graphite were 18% off, which passes (rev-vdW-DF2 was 29% off, and misses). The 20 prefactors of desorption were 1.5 decades off, mostly too high, which only just passes, but is no better than guessing one value for all. The 16 free-energy barriers to a first reaction on metals were 26% off, mostly too low, which misses (rev-vdW-DF2 was 26% off, mostly too low, and misses). The 14 free-energy barriers to a layer's decomposition on metals were 51% off, mostly too high, which misses, and is no better than guessing one value for all (rev-vdW-DF2 was 50% off, and misses). The worst was four times too high, in a perfect layer that left its fragments no free site, and 3 more layers gave no value. The 10 chances that a precursor reacts at a collision were 4.2 decades off, too high in 8, which misses, and is no better than guessing one value for all (rev-vdW-DF2 was 4.0 decades off, too high in 8, and misses). About half of those references are our estimates from the dose that saturates a face, whereas the calculation is for its best site. The 12 chances that H₂ or CH₄ reacts at a collision with a metal were 1.6 decades off, too high in 12, which passes (rev-vdW-DF2 was 1.0 decades off, too high in 10, and passes). The 43 full layers' densities were 27% off, which misses. On metals the outcome was right for 42 of 43 molecules that react on heating, and 18 of 27 that leave whole, which misses. Another 5 of its slowest cases hadn't ended. No rate was checked for a precursor of Mo, Ru or Hf, on a native oxide, or for any precursor on a layer.", "Of 30 random early layers that were searched again, twice as hard and from another seed, 28 (nine on conductors) were compared in r²SCAN+rVV10, as the other two had since been given another form. The full layer's count changed in 10 (36%), by one molecule in seven and by two in three, so its density is rough. At the same coverage the mean energy of adding moved by 0.05 eV on average (4% of its mean size), either way. The first molecule's moved by over 0.1 eV in five, and by 0.69 eV (32%) at most.", "Every molecule takes one form, that of the first on the clean face, and counts only if it lies about as close to the face as that. Later reactions, such as further bonds to the face or cross-links, are left out, as are the barriers to adding each molecule. The cell holds a whole number of molecules, so the density comes in steps of 0.67 per nm². A real layer has disorder and gaps that so small a cell can't show.", "Energies are electronic ones, extrapolated to no smearing, with no zero-point, thermal or entropy terms and no spin–orbit coupling. They hold for this slab and coverage, and the slab's size wasn't varied for this case.", "These are calculated steps on ideal slabs, and no forecast of whether or where a film grows, even where the methods agree. A rule that we built on such steps called 22 of 50 published cases of selective deposition rightly (44%), where always saying “no selectivity” gets 25."], "coverages": {"about": "An energy of adding is the equation's, for each molecule that was added since the row before, and is negative where that is favourable. Heights are those of each molecule's top atom above the clean face's four highest heavy atoms. The hidden share and the widest opening (a circle's diameter) are of the molecules' van der Waals spheres, seen from straight above. The spacing is the mean distance to the nearest molecule's foot. Charges are Bader's, for each molecule's largest fragment. All but the energies are r²SCAN+rVV10's.", "in_order": [{"molecules": 0, "per_nm2": 0.0, "dipole_e_Å": 0.07, "work_function_eV": 4.96}, {"molecules": 1, "per_nm2": 0.7, "energy_of_adding_eV": {"r²SCAN+rVV10": -1.84, "rev-vdW-DF2": -1.68, "optB88-vdW": -1.75, "RPBE": -0.79}, "bonds_to_the_face": {"O–W": {"for_each_molecule": 3.0, "mean_Å": 2.19}}, "heights_Å": [4.6], "spacing_Å": 12.9, "hidden_share": 0.12, "widest_opening_Å": 10.1, "charge_e": -0.65, "dipole_e_Å": 0.51, "work_function_eV": 4.41}, {"molecules": 2, "per_nm2": 1.3, "bonds_to_the_face": {"O–W": {"for_each_molecule": 3.0, "mean_Å": 2.19}}, "heights_Å": [4.6, 4.6], "spacing_Å": 4.4, "hidden_share": 0.24, "widest_opening_Å": 8.0, "charge_e": -0.67, "dipole_e_Å": 0.88, "work_function_eV": 3.96}, {"molecules": 4, "per_nm2": 2.7, "bonds_to_the_face": {"O–W": {"for_each_molecule": 3.0, "mean_Å": 2.2}}, "heights_Å": [4.5, 4.5, 4.6, 4.6], "spacing_Å": 3.8, "hidden_share": 0.49, "widest_opening_Å": 7.5, "charge_e": -0.69, "dipole_e_Å": 1.48, "work_function_eV": 3.23}, {"molecules": 5, "per_nm2": 3.4, "bonds_to_the_face": {"O–W": {"for_each_molecule": 3.0, "mean_Å": 2.2}}, "heights_Å": [4.5, 4.6, 4.6, 4.6, 4.6], "spacing_Å": 4.0, "hidden_share": 0.61, "widest_opening_Å": 4.4, "charge_e": -0.69, "dipole_e_Å": 1.73, "work_function_eV": 2.93}, {"molecules": 7, "per_nm2": 4.7, "bonds_to_the_face": {"O–W": {"for_each_molecule": 2.9, "mean_Å": 2.2}}, "heights_Å": [4.4, 4.5, 4.5, 4.6, 4.6, 4.7, 4.7], "spacing_Å": 3.4, "hidden_share": 0.83, "widest_opening_Å": 2.0, "charge_e": -0.7, "dipole_e_Å": 2.04, "work_function_eV": 2.55}, {"molecules": 8, "per_nm2": 5.4, "bonds_to_the_face": {"O–W": {"for_each_molecule": 2.8, "mean_Å": 2.2}}, "heights_Å": [4.5, 4.5, 4.6, 4.6, 4.6, 4.6, 4.7, 5.3], "spacing_Å": 3.0, "hidden_share": 0.91, "widest_opening_Å": 1.4, "charge_e": -0.68, "dipole_e_Å": 2.13, "work_function_eV": 2.44}, {"molecules": 9, "per_nm2": 6.1, "energy_of_adding": "In r²SCAN+rVV10 it's -0.81 eV between the first search's packings, and -1.00 between the lowest forms found. What lowered one of the two cells may lower the other too, so it probably lies between those.", "bonds_to_the_face": {"O–W": {"for_each_molecule": 2.3, "mean_Å": 2.18}}, "heights_Å": [4.5, 4.5, 4.5, 4.6, 4.7, 4.7, 4.8, 4.9, 4.9], "spacing_Å": 3.2, "hidden_share": 0.98, "widest_opening_Å": 0.4, "charge_e": -0.68, "dipole_e_Å": 1.95, "work_function_eV": 2.67}, {"molecules": 10, "per_nm2": 6.7, "is": "the full layer", "bonds_to_the_face": {"O–W": {"for_each_molecule": 2.0, "mean_Å": 2.15}}, "heights_Å": [4.5, 4.5, 4.5, 4.6, 4.7, 4.8, 4.8, 4.9, 4.9, 5.3], "spacing_Å": 3.2, "hidden_share": 0.98, "widest_opening_Å": 0.6, "charge_e": -0.67, "dipole_e_Å": 1.85, "work_function_eV": 2.8}, {"molecules": 11, "per_nm2": 7.4, "is": "one more than the full layer", "bonds_to_the_face": {"O–W": {"for_each_molecule": 1.9, "mean_Å": 2.14}}, "heights_Å": [4.4, 4.7, 4.8, 4.8, 4.8, 4.9, 4.9, 4.9, 5.1, 5.2, 5.4], "spacing_Å": 3.1, "hidden_share": 0.99, "widest_opening_Å": 0.5, "charge_e": -0.65, "dipole_e_Å": 1.86, "work_function_eV": 2.78}]}, "full_layer": {"criterion": "By our own criterion the layer is full once further molecules would each gain over 1.2 eV less than the first, on average. That is, roughly and within bounds of our own, how much more weakly a molecule could bind and still be taken up and stay at 200 °C.", "molecules": 10, "per_nm2": 6.7, "count_by_each_method_among_the_listed_coverages": {"r²SCAN+rVV10": 10, "rev-vdW-DF2": 10, "optB88-vdW": 10}}, "values": [{"quantity": "the energy of adding the first molecule", "eV": {"r²SCAN+rVV10": -1.84, "rev-vdW-DF2": -1.68, "optB88-vdW": -1.75, "RPBE": -0.79}, "agreement": "The slab's 3 methods with dispersion agree on the sign, and span 0.16 eV, or 9% of r²SCAN+rVV10's value. RPBE, without dispersion, has the same sign as r²SCAN+rVV10."}, {"quantity": "the mean energy of adding a molecule, up to the full layer", "eV": {"r²SCAN+rVV10": -1.45, "rev-vdW-DF2": -1.32, "optB88-vdW": -1.43}, "agreement": "The slab's 3 methods with dispersion agree on the sign, and span 0.13 eV, or 9% of r²SCAN+rVV10's value."}], "notes": ["On a 3×3 mesh of k-points, r²SCAN+rVV10 moves the first molecule's energy by -0.07 eV (4%).", "On a 3×3 mesh of k-points, r²SCAN+rVV10 moves the full layer's mean energy by +0.01 eV (0%)."], "structure": {"about": "The full layer as r²SCAN+rVV10 relaxed it, in Å, without the hydrogens on carbon. The vacuum lies along +z.", "cell_in_the_plane": [[12.94, 0.0], [-5.99, 11.47]], "molecules": ["C 0.96 8.18 16.77; C 1.36 7.85 15.34; O 0.79 8.73 14.36", "C 5.98 -0.12 16.29; C 5.93 1.11 15.43; O 5.08 0.90 14.30", "C 4.26 4.30 16.03; C 3.16 5.18 15.51; O 3.14 5.18 14.07", "C 4.97 7.71 17.21; C 5.55 7.47 15.83; O 4.61 7.76 14.81", "C 7.71 4.36 16.74; C 8.19 4.96 15.43; O 7.31 4.67 14.35", "C -0.66 4.97 16.48; C -0.90 3.88 15.46; O -0.06 4.05 14.31", "C -2.96 7.78 16.61; C -2.55 8.73 15.50; O -3.34 8.52 14.33", "C 2.68 1.21 16.45; C 1.89 2.09 15.51; O 2.60 2.33 14.30", "C 6.57 10.97 16.46; C 7.45 10.29 15.44; O 6.76 10.11 14.20", "C 3.48 12.75 16.34; C 3.42 11.55 15.42; O 4.30 11.72 14.31"], "atoms_of_the_face_that_they_are_bonded_to": "W 2.35 3.75 12.70; W 2.17 6.51 12.58; W -0.52 8.14 12.66; W -0.81 10.96 12.68; W 5.11 2.22 12.64; W 4.82 4.94 12.60; W 4.65 7.71 12.88; W 1.91 9.32 12.66; W 7.49 3.30 12.69; W 7.34 6.04 12.67; W 4.29 10.38 12.67; W 10.24 1.66 12.70; W -3.07 7.11 12.70; W 7.11 8.69 12.63; W 0.07 0.05 12.64; W -0.27 2.69 12.64; W -0.35 5.46 12.69; W -3.18 9.84 12.65; W 2.43 1.02 12.65"}, "run_times": ["search for a layer's packing with the learned potential PET-MAD and D3(BJ), 15 runs (92 to 204 atoms): 195 to 937 s each on 32 vCPUs (AMD EPYC, Intel Xeon).", "r²SCAN+rVV10 relaxation, with the learned potential PET-MAD choosing the steps, 3 runs (84 to 156 atoms): 116 to 464 s each on 16 vCPUs (AMD EPYC, Intel Xeon).", "r²SCAN+rVV10 single point, with a search for lower electronic states, 16 runs (84 to 188 atoms): 783 to 1,434 s each on 16 vCPUs (AMD EPYC).", "anneals by molecular dynamics, and relaxations with a learned potential, and not DFT, 11 runs (92 to 188 atoms): 115 to 183 s each on one shared H100.", "r²SCAN+rVV10 start of a relaxation, with the learned potential PET-MAD choosing the steps, 55 runs (92 to 188 atoms): 161 to 596 s each on 16 vCPUs (AMD EPYC, Intel Xeon).", "r²SCAN+rVV10 relaxation of a molecule in the DFT code, with the learned potential PET-MAD choosing the steps, 2 runs (2 to 9 atoms): 11 to 31 s each on 8 vCPUs (AMD EPYC).", "r²SCAN+rVV10 single point of a molecule in the DFT code, with a search for lower electronic states, 2 runs (2 to 9 atoms): 17 to 20 s each on 8 vCPUs (AMD EPYC).", "search for a layer's weakest molecule with the learned potential PET-MAD and D3(BJ) (164 atoms): 159 s on 16 vCPUs (AMD EPYC).", "rev-vdW-DF2 single point, with a search for lower electronic states, 11 runs (84 to 172 atoms): 439 to 767 s each on 16 vCPUs (AMD EPYC, Intel Xeon).", "optB88-vdW single point, with a search for lower electronic states, 11 runs (84 to 172 atoms): 382 to 861 s each on 16 vCPUs (AMD EPYC, Intel Xeon).", "RPBE single point, with a search for lower electronic states, 11 runs (84 to 172 atoms): 356 to 719 s each on 16 vCPUs (AMD EPYC, Intel Xeon).", "rev-vdW-DF2 single point of a molecule in the DFT code, with a search for lower electronic states, 2 runs (2 to 9 atoms): 14 to 18 s each on 8 vCPUs (AMD EPYC).", "optB88-vdW single point of a molecule in the DFT code, with a search for lower electronic states, 2 runs (2 to 9 atoms): 14 to 16 s each on 8 vCPUs (AMD EPYC).", "RPBE single point of a molecule in the DFT code, with a search for lower electronic states, 2 runs (2 to 9 atoms): 9 to 15 s each on 8 vCPUs (AMD EPYC).", "r²SCAN+rVV10 single point, with a search for lower electronic states (164 atoms): 895 s on 32 vCPUs (AMD EPYC)."]}